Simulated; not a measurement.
{"conductor": "Cu (fcc)", "grain_boundary": "asymmetric 25.9° tilt boundary about [111], (-9 16 -7)/(-1 1 0)", "series": ["Asymmetric tilt boundaries about [111] in Cu (fcc)", "The asymmetric 25.9° tilt boundary about [111], (-9 16 -7)/(-1 1 0) in cubic conductors"], "method_of_the_energies": "Plane-wave PAW DFT in our DFT code, at 0 K, without vibrations or spin–orbit coupling. The periodic cell has 333 atoms, and two boundaries about 15 Å apart, which an inversion makes alike. r²SCAN relaxed its atoms (to 0.015 eV/Å, on a coarser mesh, and without the program's test for saddles) and its third vector. The energies are single points on a mesh of 76 k-points in the whole zone, in 2 layers along the normal, with a Gaussian smearing of 0.15 eV extrapolated to none, and with the search for lower electronic states on. Those in PBEsol and RPBE are on r²SCAN's structures, scaled evenly to each method's own bulk volume. The plane waves fade out smoothly around 450 eV in r²SCAN, 450 eV in PBEsol and 450 eV in RPBE. The boundary's energy is the excess over the perfect crystal, strained as each grain is, on the same k-points in the plane, so that much of their error cancels.", "method_of_the_resistance": "Landauer transmission at zero bias between two semi-infinite perfect crystals, from plane-wave PAW DFT in our DFT code, in r²SCAN, PBEsol and LAK (the meta-GGA of Lebeda, Aschebrock and Kümmel), all on one structure. The junction's potential comes from a slab of 500 atoms, with about 15 Å or more of each crystal, k-points that span 38 Å or more, a Gaussian smearing of 0.1 eV and no search for lower electronic states. Each crystal's potential comes from a bulk run of its own. The plane waves fade out smoothly around 450 eV in r²SCAN, 360 eV in PBEsol and 570 eV in LAK. The conductance per area, G, is averaged over the electrons' energies at 300 K, with the atoms at rest, and is summed over 50 inequivalent k-points in r²SCAN, on a fixed mesh of 16×6. With G₁ and G₂ the perfect crystals' ballistic conductances, the specific resistance is 1/G − (1/G₁ + 1/G₂)/2, a formula that takes the arriving electrons' directions to be randomised. 1 fΩ m² is 10⁻¹⁵ Ω m². The junction is one boundary of the periodic cell, cut midway to the next on each side, and not relaxed again. The program's second, refined self-consistent run was left out.", "structure_found_by": "Learned potentials only proposed the structures. 2 independent searches, and one more from their best, made 1,269 trials on the learned NEP89 and PET-MAD-XS, many with annealing, that varied the grains' slide and the boundary's number of atoms. The learned PET-MAD ranked the best. r²SCAN relaxed 6 candidates, and this is the lowest that ended soundly, as the relaxation's mesh ranked them. No larger repeat was tried, and the search kept the boundary to a layer about 10 Å thick.", "tests": "These tests began from our usual meshes, which have a single layer of k-points along the normal. We tested one randomly drawn high-angle boundary in each of nine conductors, in r²SCAN. Grains about 1.7 times as thick changed the energy by at most 3%. Outside MoSi2, they changed the resistance by 4% in Cu and by under 2% in the rest. In six, 18 Å of each crystal in place of 11, and a finer sum over k-points, each changed the resistance by under 1%. MoSi2's changed by 7% with a longer slab and by 2% with a finer sum. Searches twice as long, from other seeds, changed the energy by at most 1.9% for eight boundaries in elemental metals and eight in compounds, but two of their resistances by 5 and 9%. For one boundary each in CoAl, RhAl, IrAl, NiSi and NiSi2, 22 Å of each crystal in place of 15 changed the resistance by at most 0.4%, though a crystal's potential had strayed by up to 0.5 eV. On 15 ordered grain boundaries in 11 conductors, 25 Å of each crystal in the slab changed the resistance by at most 0.5%. As a second code, SIESTA with TBtrans repeated 21 of our smaller general boundaries and faults in PBEsol, on the same structures and by the same formula. Of those, 9 had guests, and all were drawn at random. Our DFT code's whole resistance differed from SIESTA's by a median 0.9%, and by at most 19%.", "lab_check": "This method missed its lab check. As a share of what measured polycrystals show for each boundary crossed, which is itself uncertain by up to twofold, the median resistance of three to five clean general boundaries was about 110% in Al, 30% in Cu and 30% in Ni. Against less certain measurements it was about 110% in Ag, 50% in Au and 90% in Mo. In Zn the search gave too few boundaries to compare. Earlier studies by this method missed too, as real boundaries in bulk metals resisted more than the calculated ones. These energies haven't been compared with measurements.", "geometry": {"chosen": "As one of a series of tilts about [111], with unlike planes on the two sides.", "lower grain": {"plane": "(-9 16 -7)", "along_x": "[-1 -1 -1]"}, "upper grain": {"plane": "(-1 1 0)", "along_x": "[-1 -1 -1]"}, "disorientation_deg": 25.9, "that_smallest_equivalent_rotation's_axis_from_the_boundary's_normal_deg": 90, "within_Brandon's_limit_of": "Σ13, at 1.9° from it", "largest_strain_of_either_grain_in_the_plane_percent": 0.39, "r²SCAN_lattice_constants_A": [3.576, 3.576, 3.576]}, "energy_J_m2": {"r²SCAN": 0.98, "PBEsol": 1.03, "RPBE": 0.8}, "resistance": {"r²SCAN": {"specific_resistance_fOhm_m2": 0.175, "conductance_per_fOhm_m2": 0.9578, "perfect_crystal's_ballistic_conductance_per_fOhm_m2": {"lower grain": 1.13, "upper grain": 1.17}, "percent_of_channels_reflected": {"lower grain": 15.1, "upper grain": 18.4}, "percent_that_must_reflect_for_want_of_a_channel_at_the_same_wavevector_of_this_cell": {"lower grain": 0.0, "upper grain": 4.0}, "change_in_the_resistance_on_every_other_k_point_percent": 4.3}, "PBEsol": {"specific_resistance_fOhm_m2": 0.175, "conductance_per_fOhm_m2": 0.9593, "perfect_crystal's_ballistic_conductance_per_fOhm_m2": {"lower grain": 1.13, "upper grain": 1.18}, "percent_of_channels_reflected": {"lower grain": 15.1, "upper grain": 18.4}, "percent_that_must_reflect_for_want_of_a_channel_at_the_same_wavevector_of_this_cell": {"lower grain": 0.0, "upper grain": 4.0}, "change_in_the_resistance_on_every_other_k_point_percent": 4.1}, "LAK": {"specific_resistance_fOhm_m2": 0.179, "conductance_per_fOhm_m2": 0.9522, "perfect_crystal's_ballistic_conductance_per_fOhm_m2": {"lower grain": 1.13, "upper grain": 1.17}, "percent_of_channels_reflected": {"lower grain": 15.4, "upper grain": 18.8}, "percent_that_must_reflect_for_want_of_a_channel_at_the_same_wavevector_of_this_cell": {"lower grain": 0.0, "upper grain": 4.0}, "change_in_the_resistance_on_every_other_k_point_percent": 4.8}}, "its_range_across_methods_as_percent_of_their_mean": 2.8, "resistivity_that_one_such_boundary_across_a_line_every_10_nm_would_add_uOhm_cm": {"r²SCAN": 1.75, "PBEsol": 1.75, "LAK": 1.79}, "resistance_over_that_of_a_wall_that_scatters_every_electron_at_random": {"r²SCAN": 0.2, "PBEsol": 0.2, "LAK": 0.21}, "another_form_of_this_boundary": {"about": "In r²SCAN, the highest form on which one of the searches ended, as the relaxation's mesh ranked them.", "energy_J_m2": 1.0, "specific_resistance_fOhm_m2": 0.243}, "the_boundary": {"about": "In r²SCAN, against the perfect crystal with as many atoms. An atom is disturbed if its dozen or so nearest neighbours lie, as a root mean square, over 0.25 Å from their places on either side.", "repeat's_area_A2": 126.1, "excess_volume_A3_per_A2": 0.28, "disturbed_atoms_per_nm2": 41.2, "thickness_of_their_layer_A": 6.2, "change_in_pairs_within_3.05_A_per_nm2": {"Cu–Cu": -16.7}, "shortest_distances_A": {"Cu–Cu": {"here": 2.27, "in_the_bulk": 2.53}}, "roomiest_hole's_distance_to_its_atoms_A": {"here": 1.96, "in_the_bulk": 1.79}}, "structure": {"repeat_in_the_plane_A": [[6.1932, 0.0, 0.0], [-2.0644, 20.3581, 0.0]], "lower_crystal": {"fills_the_heights_below_A": -0.045, "vectors_A": [[6.1932, 0.0, 0.0], [-2.0644, 20.3581, 0.0], [-2.064, -8.9132, 0.0908]], "atoms_A": [["Cu", -1.032, 10.179, 0.0]]}, "atoms_between_A": [["Cu", -1.032, 10.179, 0.0], ["Cu", 3.122, 1.274, 0.095], ["Cu", -1.05, 12.716, 0.209], ["Cu", 3.123, 3.812, 0.287], ["Cu", -1.042, 15.233, 0.383], ["Cu", 3.11, 6.341, 0.453], ["Cu", -1.063, 17.767, 0.558], ["Cu", 3.116, 8.852, 0.612], ["Cu", -1.032, 20.308, 0.725], ["Cu", 3.079, 11.387, 0.805], ["Cu", 1.072, 2.474, 0.9], ["Cu", 3.085, 13.906, 0.997], ["Cu", 1.053, 5.032, 1.085], ["Cu", 3.076, 16.435, 1.159], ["Cu", 1.065, 7.559, 1.286], ["Cu", 3.075, 19.009, 1.348], ["Cu", 1.027, 10.071, 1.475], ["Cu", 5.186, 1.183, 1.548], ["Cu", 1.015, 12.606, 1.672], ["Cu", 5.198, 3.705, 1.7], ["Cu", 1.024, 15.121, 1.833], ["Cu", 5.172, 6.231, 1.887], ["Cu", 1.005, 17.649, 1.979], ["Cu", 5.194, 8.721, 2.047], ["Cu", 1.034, 20.224, 2.171], ["Cu", -1.056, 11.285, 2.263], ["Cu", 3.151, 2.397, 2.388], ["Cu", -1.033, 13.823, 2.49], ["Cu", 3.115, 4.917, 2.562], ["Cu", -1.045, 16.323, 2.652], ["Cu", 3.127, 7.459, 2.76], ["Cu", -1.042, 18.911, 2.8], ["Cu", 3.084, 9.932, 2.857], ["Cu", 1.054, 1.072, 3.015], ["Cu", 3.068, 12.507, 3.092], ["Cu", 1.098, 3.574, 3.121], ["Cu", 3.088, 14.985, 3.26], ["Cu", 1.038, 6.168, 3.338], ["Cu", 3.096, 17.571, 3.349], ["Cu", 3.096, 20.145, 3.629], ["Cu", 1.096, 8.66, 3.651], ["Cu", 0.992, 11.148, 3.75], ["Cu", 5.223, 2.344, 3.828], ["Cu", 5.174, 4.802, 3.943], ["Cu", 1.025, 13.72, 3.995], ["Cu", 1.008, 16.206, 4.116], ["Cu", 1.051, 18.77, 4.198], ["Cu", 5.178, 7.341, 4.204], ["Cu", 5.149, 9.755, 4.222], ["Cu", 3.111, 1.026, 4.46], ["Cu", -1.046, 12.411, 4.526], ["Cu", 3.232, 3.525, 4.794], ["Cu", 3.076, 6.03, 4.8], ["Cu", -0.966, 17.504, 4.839], ["Cu", -1.069, 14.904, 4.852], ["Cu", 3.104, 11.008, 5.012], ["Cu", -1.03, 19.999, 5.101], ["Cu", 3.16, 8.548, 5.227], ["Cu", 1.055, 4.656, 5.24], ["Cu", 1.11, 2.248, 5.308], ["Cu", 3.111, 16.202, 5.347], ["Cu", 3.068, 13.586, 5.512], ["Cu", 3.161, 18.603, 5.582], ["Cu", 1.025, 7.26, 5.715], ["Cu", 5.188, 1.025, 5.845], ["Cu", 1.104, 12.203, 5.985], ["Cu", 5.144, 5.852, 6.122], ["Cu", -0.857, 10.739, 6.282], ["Cu", 1.116, 19.855, 6.358], ["Cu", 1.139, 17.376, 6.381], ["Cu", 0.821, 14.729, 6.401], ["Cu", 5.348, 3.464, 6.507], ["Cu", 1.285, 9.641, 6.646], ["Cu", 5.176, 8.311, 6.859], ["Cu", 3.179, 2.166, 6.899], ["Cu", -1.114, 13.034, 6.959], ["Cu", -1.112, 16.493, 6.991], ["Cu", 3.098, 6.833, 7.104], ["Cu", 1.169, 0.797, 7.243], ["Cu", 3.129, 11.234, 7.306], ["Cu", 1.073, 5.383, 7.386], ["Cu", 2.994, 15.244, 7.408], ["Cu", 3.332, 19.781, 7.558], ["Cu", -0.634, 18.749, 7.911], ["Cu", 3.302, 4.465, 8.02], ["Cu", 1.126, 3.093, 8.196], ["Cu", 0.988, 7.634, 8.28], ["Cu", 3.109, 17.541, 8.292], ["Cu", 3.106, 8.972, 8.293], ["Cu", 5.224, 1.714, 8.338], ["Cu", 0.925, 11.836, 8.355], ["Cu", 5.162, 6.098, 8.459], ["Cu", 0.967, 16.177, 8.474], ["Cu", 3.039, 13.234, 8.531], ["Cu", -1.052, 10.36, 8.542], ["Cu", -1.051, 14.733, 8.582], ["Cu", 3.204, 0.193, 8.583], ["Cu", 5.23, 3.855, 9.515], ["Cu", 3.124, 2.428, 9.547], ["Cu", 3.051, 6.741, 9.573], ["Cu", 1.036, 9.673, 9.622], ["Cu", 5.132, 8.213, 9.64], ["Cu", -1.053, 16.961, 9.653], ["Cu", 1.056, 0.88, 9.655], ["Cu", 1.105, 18.344, 9.665], ["Cu", 1.011, 13.996, 9.687], ["Cu", -1.064, 12.552, 9.689], ["Cu", 1.063, 5.281, 9.707], ["Cu", 3.055, 11.093, 9.746], ["Cu", 3.062, 15.465, 9.799], ["Cu", 3.158, 19.779, 9.845], ["Cu", 3.144, 4.553, 10.808], ["Cu", 1.057, 3.084, 10.839], ["Cu", 1.012, 7.485, 10.871], ["Cu", 5.166, 1.67, 10.876], ["Cu", 3.081, 8.905, 10.893], ["Cu", 5.158, 6.023, 10.912], ["Cu", -0.96, 19.074, 10.924], ["Cu", 1.001, 11.836, 10.937], ["Cu", 3.121, 17.622, 10.977], ["Cu", 1.003, 16.194, 10.984], ["Cu", -1.046, 10.373, 10.988], ["Cu", 3.12, 0.2, 10.992], ["Cu", 3.076, 13.279, 11.013], ["Cu", -1.047, 14.74, 11.021], ["Cu", 5.183, 3.83, 12.113], ["Cu", 3.09, 6.729, 12.132], ["Cu", 3.104, 2.392, 12.135], ["Cu", 1.052, 5.275, 12.161], ["Cu", 1.035, 0.919, 12.174], ["Cu", 1.027, 9.648, 12.18], ["Cu", 5.152, 8.19, 12.186], ["Cu", 1.063, 18.363, 12.228], ["Cu", -1.031, 16.921, 12.237], ["Cu", 3.08, 11.096, 12.24], ["Cu", 1.018, 14.012, 12.243], ["Cu", -1.045, 12.553, 12.243], ["Cu", 3.131, 19.816, 12.259], ["Cu", 3.08, 15.466, 12.285], ["Cu", 3.114, 4.553, 13.388], ["Cu", 1.04, 3.098, 13.406], ["Cu", 1.036, 7.461, 13.422], ["Cu", 5.162, 1.657, 13.428], ["Cu", 5.17, 6.006, 13.428], ["Cu", 3.094, 8.912, 13.439], ["Cu", 3.105, 0.2, 13.475], ["Cu", -1.007, 19.092, 13.482], ["Cu", 1.023, 11.829, 13.486], ["Cu", -1.038, 10.372, 13.494], ["Cu", 3.109, 17.637, 13.519], ["Cu", 1.025, 16.191, 13.522], ["Cu", 3.087, 13.28, 13.523], ["Cu", -1.043, 14.738, 13.525], ["Cu", 5.171, 3.827, 14.67], ["Cu", 3.106, 6.732, 14.68], ["Cu", 1.046, 5.277, 14.683], ["Cu", 3.097, 2.38, 14.684], ["Cu", 5.167, 8.187, 14.713], ["Cu", 1.029, 0.922, 14.714], ["Cu", 1.034, 9.643, 14.715], ["Cu", 3.107, 19.822, 14.749], ["Cu", 3.093, 11.099, 14.763], ["Cu", 1.044, 18.366, 14.765], ["Cu", 1.023, 14.011, 14.774], ["Cu", -1.038, 12.555, 14.775], ["Cu", -1.029, 16.916, 14.783], ["Cu", 3.088, 15.462, 14.805]], "upper_crystal": {"fills_the_heights_above_A": 15.367, "vectors_A": [[-2.0644, -1.4542, 0.0], [2.0644, -2.9083, 0.0], [0.0, 2.1812, 1.2661]], "atoms_A": [["Cu", 3.099, 15.461, 14.734]]}}, "notes_on_the_results": {"doubts": ["In r²SCAN another form, within 0.01 J/m² of this one, resists 39% more."]}, "run_times": ["r²SCAN relaxation of the bulk, in our DFT code (1 atoms): 6 s on 16 vCPUs (AMD EPYC).", "r²SCAN relaxation of the two strained crystals, in our DFT code (1 atoms): 19 s on one H200.", "search for the boundary's low forms, on the learned potentials NEP89, PET-MAD-XS and PET-MAD, 3 runs: 2,845 to 2,919 s each on 32 vCPUs (AMD EPYC).", "r²SCAN relaxation of a form of the boundary, in our DFT code, 6 runs (329 to 334 atoms): 51 to 55 s each on one H100.", "r²SCAN single points of the grains' perfect crystals, in our DFT code, 2 runs (1 atoms): 10 to 17 s each on one H100.", "r²SCAN single point of the bicrystal, in our DFT code, 2 runs (331 to 333 atoms): 190 to 192 s each on one H100.", "PBEsol relaxation of the bulk, in our DFT code (1 atoms): 6 s on 16 vCPUs (AMD EPYC).", "PBEsol single point of the bicrystal, in our DFT code (333 atoms): 156 s on one H100.", "PBEsol single points of the grains' perfect crystals, in our DFT code (1 atoms): 20 s on one H100.", "RPBE relaxation of the bulk, in our DFT code (1 atoms): 6 s on 16 vCPUs (AMD EPYC).", "RPBE single point of the bicrystal, in our DFT code (333 atoms): 163 s on one H100.", "RPBE single points of the grains' perfect crystals, in our DFT code (1 atoms): 13 s on one H100.", "r²SCAN transmission in our DFT code, 2 runs (500 to 506 atoms): 437 to 456 s each on one H100.", "PBEsol transmission in our DFT code (500 atoms): 358 s on one H100.", "LAK transmission in our DFT code (500 atoms): 1,037 s on one H100."]}